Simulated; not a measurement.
{"formula": "Zn2SiF8", "space_group": "C2/m", "property": "large polarons", "method": {"name": "r²SCAN, by Fröhlich's model and Feynman's solution of it, from the band masses, the Born charges and the vibrations at Γ", "program": "dft", "known_error": "In our tests on six simple semiconductors and halides, the electrons' coupling lay within 20% of the value that follows from measurements in five (listed by Devreese, arXiv:cond-mat/0004497) and was half of it in CuCl (whose measured phonon we took from memory), and holes, edges of d or f bands and compounds of Pb, Bi or Po weren't tested."}, "notes": ["Masses are in electron masses, at the polar phonons' energy from each band edge, and α is the Fröhlich coupling. The model leaves out short-range forces, which can trap a carrier whatever its α.", "Here k is in the reciprocal vectors of the cell that is given.", "The remaining notes are on the crystal's structure and ground state.", "The gap of a halide in r²SCAN is typically 25 to 35% too narrow, by our tests."], "caution": "Some of these results are doubtful; see the notes after them.", "values": {"electron_frohlich_coupling": 4.07, "electron_polaron_binding_meV": 215, "electron_polaron_mass_m_e": 1.4, "hole_frohlich_coupling": 13.7, "hole_polaron_binding_meV": null, "hole_polaron_mass_m_e": null, "mean_longitudinal_polar_phonon_meV": 50}, "structure": {"cell": {"a": 8.72, "b": 6.461, "c": 4.208, "beta": 90.17}, "sites": [["Zn", "4i", 0.3746, 0, 0.7529], ["Si", "2a", 0, 0, 0], ["F", "4i", 0.15, 0, 0.7436], ["F", "4i", 0.3957, 0, 0.2603], ["F", "8j", 0.0919, 0.1847, 0.2121]], "relaxed_in": "r²SCAN", "starting_structure": "a calculated one from the Alexandria database"}, "ground_state": {"method": "r²SCAN", "program": "dft", "energy_above_hull_meV_per_atom": 65, "magnetic_order": "none"}, "notes_on_the_results": {"notes": ["ε∞ is 2.25 and ε₀ is 8.60, and 1/ε∞ − 1/ε₀, as a mean over directions, is 0.321. The longitudinal polar modes that screen most lie between 14 and 102 meV. One mean stands for them only roughly.", "Electrons, at Γ: the conductivity mass is 0.53, and α uses ⟨√m⟩² = 0.53. Summed over the polar modes, α is 4.07, and with a mean phonon of 50 meV the length √(ħ/2mω) is 12.1 Å. The polaron is bound by 215 meV, and its mass is 1.4.", "Holes, at a point near k = (0.54, 0.19, 0.43): the conductivity mass is 3.8, and α uses ⟨√m⟩² = 6.6. Summed over the polar modes, α is 13.71, and with a mean phonon of 52 meV the length √(ħ/2mω) is 3.3 Å. The polaron is bound by 1190 meV, and its mass is 16000. With the band's anisotropy, the coupling is taken to add to the polaron's mass as α = 21.95 would in a round band. By direction and band, the masses run from about 1.6 to 48 or more, so one mass stands for them only roughly. The polaron's binding and mass count as no value, since so strongly coupled a carrier may well trap itself and hop, which a large polaron's model doesn't describe."]}, "run_times": {"this_property": ["r²SCAN DFPT Γ-point phonons, permittivity and Born charges with their ground state (11 atoms, 90 k-points, further k-points of its own for the field's response): 56 s on 16 vCPUs (Intel Xeon).", "r²SCAN single point with band energies, 2 runs (11 atoms, 90 k-points): 11 s (bands at 1 k-point) and 22 s (bands at 105 k-points) on 4 vCPUs (Intel Xeon).", "r²SCAN single point with band energies (11 atoms, 90 k-points, bands at 393 k-points): 18 s on 16 vCPUs (Intel Xeon).", "Together these used 22 vCPU-minutes."]}}